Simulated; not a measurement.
{"material": "amorphous Sn₄₀In₃₆Si₂₄ oxide", "family": "amorphous oxide semiconductors", "design": {"base": "Sn", "second": "In", "second_percent": 36, "third": "Si", "third_percent": 24, "fourth": null, "fourth_percent": 0}, "nominal_atomic_percent": {"In": 12.77, "O": 64.54, "Si": 8.51, "Sn": 14.18}, "method": "One cell of this glass, which learned potentials quenched from the melt and DFT then relaxed. One cell's values scatter about the glass's. Springs kept the hot anions from pairing. So fast a quench leaves more disorder than a real glass has, and the composition may really crystallise or unmix. VASP then calculated the cells in r²SCAN+rVV10 at one k-point, without spin. A cell counts as relaxed if no force is over 0.15 eV/Å. A learned potential proposes how the ions follow a strain or a field, and directions in which it slides are pinned. That can leave one cell's modulus a fifth too high. The moduli are Voigt's averages, an upper bound. Neighbours are counted within 1.32 times the cation's usual distance to its three nearest anions, and their means are over the cations. The mean bond length averages each kind of bond's median. The formation energy is from the elements' crystals and molecules, whose runs had their own cutoff and k-meshes, with no correction. The electrons' responses are plain r²SCAN's. The spectrum is of independent electrons on a finer mesh, with the empty bands raised by HSE06's shift. Tauc's line is fitted where α is 30,000 to 200,000 per cm, and no gap is given where it ends well below the cells' lowest transitions. The index is at 633 nm, from ε∞ in a finite field, with that spectrum's dispersion.", "check_against_measurements": {"summary": "Against measurements on dense films and bulk glasses of oxides and oxynitrides, this method's mean error, and its root-mean-square error in a change, were: density 1% low and 5% (45 cases); Young's modulus 18% low and 21% (29 cases); index 1% high and 3% (34 cases); dielectric constant κ 3% low and 37% (76 cases); Tauc gap 13% low and 23% (31 cases, and 1 with no value). Over amorphous materials of all sorts, they were 1% high and 2% for 50 bond lengths, and 1% high and 13% for 53 coordination numbers. No formation energy or thermal conductivity was compared.", "properties": {"density": {"bar": "met", "least_change_taken_as_resolved": "12%"}, "Young's modulus": {"bar": "missed, with an error in a change of 21% (23% among films), against a bar of 11% and 64% for predicting no change", "least_change_taken_as_resolved": "26%"}, "refractive index": {"bar": "missed, with an error in a change of 4.1% among films, against a bar of 3.5% and 19% for predicting no change", "least_change_taken_as_resolved": "7%"}, "dielectric constant κ": {"bar": "missed, with an error in a change of 37% (45% among films), against a bar of 15% and 90% for predicting no change", "least_change_taken_as_resolved": "57%"}, "mean bond length": {"bar": "missed, with an error in a change of 2.7% among films, against a bar of 2% and 22% for predicting no change", "least_change_taken_as_resolved": "4%"}, "mean coordination number": {"bar": "missed, with an error in a change of 13% (15% among films), against a bar of 10% and 69% for predicting no change", "least_change_taken_as_resolved": "17%"}}}, "atoms_in_the_cell": {"In": 14, "O": 65, "Si": 8, "Sn": 14}, "density_g_per_cm3": 5.721, "youngs_modulus_gpa": 115.833, "mean_coordination": 5.333, "mean_bond_length_angstrom": 2.018, "formation_energy_ev_per_atom": -2.058, "bulk_modulus_gpa": 107.938, "shear_modulus_gpa": 43.838, "failures": [], "structure_from_the_learned_potential": {"cubic_cell_side_angstrom": 10.985, "positions_angstrom": {"In": [[9.357, 10.058, 0.142], [8.052, 1.951, 0.55], [8.798, 7.085, 2.533], [3.761, 10.13, 1.991], [0.129, 3.38, 6.138], [2.635, 4.717, 0.217], [1.471, 7.642, 1.599], [2.604, 10.465, 9.831], [5.07, 3.884, 5.196], [4.992, 5.567, 8.603], [5.04, 6.99, 2.74], [10.39, 6.927, 6.06], [2.714, 1.156, 4.728], [7.198, 6.827, 5.686]], "O": [[6.331, 2.207, 4.558], [10.324, 5.074, 7.13], [8.963, 4.775, 2.85], [0.194, 4.009, 9.608], [9.592, 2.52, 7.79], [5.234, 8.81, 1.331], [6.31, 3.865, 2.495], [3.169, 7.931, 2.899], [0.357, 10.949, 8.11], [6.966, 1.867, 7.162], [8.956, 2.778, 5.438], [0.861, 8.967, 3.157], [6.774, 10.596, 3.969], [3.595, 7.295, 8.862], [3.929, 10.291, 8.211], [6.022, 8.111, 4.388], [4.899, 4.029, 7.227], [6.186, 8.68, 9.01], [1.393, 1.094, 10.389], [5.236, 1.09, 2.455], [10.612, 6.524, 1.651], [1.455, 8.761, 9.012], [8.499, 7.323, 7.254], [6.901, 6.536, 1.93], [7.917, 8.365, 10.897], [2.243, 9.447, 0.64], [9.45, 9.008, 2.029], [4.206, 1.868, 8.956], [4.594, 5.042, 1.068], [1.341, 2.389, 7.79], [6.563, 5.942, 9.887], [0.696, 1.633, 5.195], [9.524, 6.092, 9.544], [1.898, 5.31, 2.211], [1.799, 10.324, 5.475], [10.796, 0.016, 1.659], [7.954, 1.739, 2.718], [10.925, 2.914, 1.417], [5.747, 6.862, 7.17], [8.964, 7.15, 4.587], [0.436, 4.34, 4.215], [3.544, 3.095, 3.841], [2.416, 0.626, 2.706], [10.869, 8.857, 6.791], [9.833, 9.043, 9.338], [2.851, 2.776, 0.978], [9.967, 10.443, 4.22], [4.329, 0.15, 0.032], [0.974, 6.325, 8.431], [3.465, 7.992, 6.138], [4.219, 5.642, 4.209], [4.168, 10.075, 4.167], [2.272, 4.197, 6.124], [3.978, 1.697, 6.331], [8.196, 3.905, 0.175], [6.236, 0.48, 9.407], [1.254, 6.859, 4.901], [7.481, 10.915, 0.717], [3.273, 4.525, 9.253], [9.565, 1.088, 10.353], [6.911, 4.876, 5.06], [5.67, 2.531, 0.188], [9.03, 0.303, 6.551], [5.754, 9.968, 6.331], [1.96, 6.679, 10.787]], "Si": [[5.666, 9.665, 4.696], [2.027, 7.207, 9.253], [0.037, 9.365, 8.328], [10.667, 5.299, 8.756], [8.526, 1.816, 6.75], [5.101, 1.364, 10.221], [10.536, 9.898, 2.862], [6.583, 1.094, 3.375]], "Sn": [[4.684, 8.525, 7.562], [2.351, 8.589, 4.681], [7.866, 3.535, 3.91], [3.128, 3.19, 7.706], [5.365, 0.716, 7.478], [10.873, 10.903, 5.906], [4.552, 2.984, 2.034], [1.237, 1.455, 1.368], [8.007, 7.347, 9.171], [6.271, 9.589, 10.811], [6.658, 4.956, 0.713], [10.874, 4.651, 2.309], [10.935, 1.961, 9.181], [2.294, 5.142, 4.333]]}}, "structure_relaxed_by_dft": {"cubic_cell_side_angstrom": 10.958, "positions_angstrom": {"In": [[9.334, 10.027, 0.144], [8.066, 1.946, 0.56], [8.765, 7.071, 2.52], [3.746, 10.107, 1.987], [0.121, 3.37, 6.112], [2.615, 4.708, 0.212], [1.449, 7.643, 1.583], [2.604, 10.451, 9.795], [5.056, 3.874, 5.197], [4.987, 5.551, 8.591], [5.012, 6.959, 2.71], [10.37, 6.909, 6.047], [2.708, 1.153, 4.72], [7.184, 6.809, 5.671]], "O": [[6.301, 2.193, 4.542], [10.298, 5.054, 7.113], [8.933, 4.764, 2.838], [0.224, 3.999, 9.593], [9.555, 2.519, 7.788], [5.213, 8.779, 1.324], [6.293, 3.861, 2.496], [3.15, 7.914, 2.887], [0.357, 10.931, 8.097], [6.938, 1.854, 7.124], [8.944, 2.75, 5.419], [0.849, 8.951, 3.158], [6.766, 10.557, 3.949], [3.606, 7.286, 8.856], [3.919, 10.263, 8.178], [6.001, 8.074, 4.369], [4.899, 4.009, 7.227], [6.177, 8.669, 8.987], [1.396, 1.1, 10.365], [5.217, 1.078, 2.44], [10.577, 6.515, 1.629], [1.466, 8.746, 8.977], [8.488, 7.321, 7.236], [6.88, 6.522, 1.91], [7.901, 8.341, 10.881], [2.227, 9.436, 0.631], [9.425, 8.986, 2.024], [4.168, 1.857, 8.942], [4.574, 5.044, 1.066], [1.334, 2.374, 7.752], [6.566, 5.925, 9.861], [0.687, 1.63, 5.162], [9.519, 6.085, 9.534], [1.89, 5.297, 2.202], [1.795, 10.298, 5.47], [10.763, 0.028, 1.659], [7.946, 1.734, 2.713], [10.869, 2.902, 1.417], [5.74, 6.836, 7.15], [8.947, 7.124, 4.57], [0.426, 4.33, 4.2], [3.522, 3.092, 3.833], [2.405, 0.624, 2.706], [10.847, 8.839, 6.768], [9.821, 9.005, 9.323], [2.834, 2.77, 0.981], [9.922, 10.428, 4.217], [4.331, 0.143, 0.033], [0.982, 6.315, 8.387], [3.443, 7.959, 6.137], [4.218, 5.629, 4.197], [4.157, 10.051, 4.165], [2.273, 4.194, 6.111], [3.969, 1.69, 6.315], [8.186, 3.897, 0.165], [6.23, 0.498, 9.378], [1.253, 6.838, 4.894], [7.456, 10.891, 0.726], [3.253, 4.527, 9.228], [9.546, 1.072, 10.319], [6.908, 4.85, 5.073], [5.648, 2.544, 0.191], [9.006, 0.286, 6.566], [5.754, 9.932, 6.314], [1.942, 6.67, 10.755]], "Si": [[5.658, 9.631, 4.68], [2.031, 7.195, 9.222], [0.044, 9.344, 8.306], [10.654, 5.285, 8.736], [8.503, 1.806, 6.742], [5.089, 1.372, 10.196], [10.501, 9.883, 2.861], [6.569, 1.081, 3.36]], "Sn": [[4.682, 8.498, 7.538], [2.344, 8.566, 4.673], [7.847, 3.52, 3.907], [3.117, 3.186, 7.692], [5.349, 0.71, 7.457], [10.842, 10.878, 5.891], [4.535, 2.977, 2.036], [1.228, 1.457, 1.369], [8.002, 7.334, 9.15], [6.253, 9.567, 10.786], [6.64, 4.936, 0.708], [10.841, 4.647, 2.298], [10.914, 1.952, 9.153], [2.293, 5.127, 4.316]]}}, "run_times": ["melt and quench on the learned potential PET-MAD-S 1.6 (with VASP's single points, to correct its pressure), 6 runs (96 to 101 atoms): 3,853 to 5,223 s each on 16 vCPUs (AMD EPYC, Intel Xeon).", "r²SCAN+rVV10 relaxation in VASP, 6 runs (96 to 101 atoms): 638 to 3,324 s each on 16 vCPUs (AMD EPYC, Intel Xeon).", "r²SCAN response to a field in VASP, 4 runs (96 to 101 atoms): 2,203 to 3,115 s each on 16 vCPUs (AMD EPYC).", "r²SCAN+rVV10 force constants in VASP, 4 runs (96 to 101 atoms): 944 to 2,067 s each on 16 vCPUs (AMD EPYC).", "r²SCAN+rVV10 elastic constants in VASP, 5 runs (96 to 101 atoms): 1,228 to 2,042 s each on 16 vCPUs (AMD EPYC, Intel Xeon).", "HSE06 levels in VASP, 4 runs (96 to 101 atoms): 287 to 376 s each on 16 vCPUs (AMD EPYC).", "r²SCAN optical spectrum in VASP, 4 runs (96 to 101 atoms): 892 to 2,140 s each on 16 vCPUs (AMD EPYC, Intel Xeon).", "r²SCAN+rVV10 elastic constants in VASP, with no result: 1,163 s on 16 vCPUs (AMD EPYC)."]}